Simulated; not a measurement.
{"property": "core-level binding energies and their shifts (XPS)", "surface": "α-cristobalite SiO₂(101) with 4.9 single silanols per nm²", "species": "What this step leaves on the surface.", "step": "First ligand exchange, on α-cristobalite SiO₂(101) with 4.9 single silanols per nm²: W(NtBu)₂(NMe₂)₂ binds at O–H and loses NMe₂ as HNMe₂", "equation": "O–H* + W(NtBu)₂(NMe₂)₂ → O–W(NtBu)₂(NMe₂)* + HNMe₂", "notation": "A star marks what is bound to the surface. NtBu is tert-butylimido and NMe₂ is dimethylamido.", "molecules": ["W(NtBu)₂(NMe₂)₂, bis(tert-butylimido)bis(dimethylamido)tungsten (BTBMW)", "HNMe₂, dimethylamine"], "structure_from": "r²SCAN+rVV10 in our DFT code relaxed it, after a search with a learned potential. In that functional the step's energy is -1.33 eV, where a negative one is downhill. That doesn't show that the step occurs, and the product may have lower forms.", "series": ["Core levels after a step on several surfaces: W(NtBu)₂(NMe₂)₂ binds at X–H and loses NMe₂ as HNMe₂, changing the surface", "Core levels after a step on α-cristobalite SiO₂(101) with 4.9 single silanols per nm²: M(NtBu)₂(NMe₂)₂ binds at O–H and loses NMe₂ as HNMe₂, changing the central atom M"], "slab": "The slab was cut from the bulk crystal, with two sheets of tetrahedra. Its lowest layers are held at the bulk's places, and their cut bonds are capped with H. Its top was annealed with the learned potential PET-MAD-S 1.6, and r²SCAN+rVV10 then chose among several forms. Here its cell has 64 O, 32 Si, 39 H, W, 10 C and 3 N in all, on 1.63 nm², which makes 0.61 of the added species per nm².", "definition": "A binding energy is the energy that takes one electron out of that atom's core shell, with the other electrons relaxed and the nuclei held, as in the main line of an X-ray photoelectron spectrum (XPS). It counts from the clean face's vacuum level, with the substrate's own lines held where they are on the clean face, as spectra are aligned in practice. A measured spectrum counts from the sample's Fermi level, and so lies several eV lower, so it's the distances between the lines here, the substrate's included, that compare with one. A shift is this line less the other, so that a positive one is a higher binding energy. Its initial-state part is the change in the depth of the shell's Kohn–Sham level without a hole, and its final-state part is the rest, which is negative where the hole is better screened. Satellites, multiplets and vibrations are left out.", "method": "Plane-wave PAW DFT in VASP 6.6.1, in r²SCAN, HSE06 and PBEsol, all on that one structure, with a cutoff of 450 eV, real-space projectors, Gaussian smearing of 0.05 eV, the Γ point, and the Coulomb kernel cut off across the vacuum. The PAW files are O, Si_GW, H, W_sv_GW, C and N_GW. Each energy is the difference of two self-consistent total energies, with and without the hole (ΔSCF). The hole is spherical and has no spin, and the rest of the core is frozen. The runs have no spin. The electron leaves the slab. Our own classical correction turns the thin slab, with a hole in every cell, into a thick solid with one hole. It treats the hole as a charge in a layered dielectric (after Komsa and Pasquarello, Phys. Rev. Lett. 110, 095505, 2013), whose permittivity is the slab's own answer to a field in r²SCAN. With a hole the bands' fillings are held, with few or no empty bands, so VASP's warnings of too few bands and of their order are expected. The energy is minimised until a step gains under 3 meV, or for at most 16 steps (twice, if those still gain over 30), in PBEsol from the ground state's orbitals, and then in each other functional from the last one's. That aims at the state which grows out of the ground state, though where the hole pulls an empty level down, electrons can drift into it. Charges are Bader's, from critic2, and count the hole's own. They're only a rough guide to a shift, since a hole makes its atom's basin swell, and the border between two atoms of one element moves easily. So a species' gain of Bader electrons overstates what the hole draws from the slab, most of all where its atom is bonded to the surface. A bond here is a distance within about 0.4 Å of the sum of two covalent radii.", "scale": "The calculation gives only differences, so each functional is made to match one measured line of each element, which no shift depends on: W 4f7/2 at 31.4 eV from the Fermi level in tungsten (as given by the X-Ray Data Booklet), with HSE06 made to match r²SCAN on a smaller cell of it; N 1s at 405.52 eV in NH3 gas (as given by Jana and Herbert, 2023); C 1s at 290.84 eV in CH4 gas (as given by Wang and Chong, 2025); O 1s at 539.9 eV in H2O gas (as given by Ozaki et al., 2016); Si 2p3/2 at 107.1 eV in SiH4 gas (our estimate from the 107.3 eV that Ozaki et al., 2016 give for Si 2p, which we take for the doublet's centre).", "known_errors": "Our lab check was on OH, water and small molecules on oxides, half of them on TiO₂. r²SCAN missed 14 measured shifts between two lines of one element in one sample by 0.30 eV on average, or 11% of their mean size (HSE06 by 0.31 eV and PBEsol by 0.29 eV), and by 1.1 at most, and had the right sign in 14 of the 14 of 0.2 eV or more. It missed 4 distances between lines of unlike elements by 0.34 eV on average, or 0.16% (HSE06 by 0.26 eV and PBEsol by 0.53 eV), and by 0.5 at most. That met our own marks. It had no case like this one, with such a species on this sort of substrate, so these values' errors may be larger. A transition metal's own line in a compound is less sure: r²SCAN missed 6 measured shifts of Ti, Cr, Fe and Co between gases by 0.45 eV on average, or 18% (HSE06 by 0.30 eV). The scale of W is set in a metallic crystal, and carries over to other materials less well. On such scales r²SCAN's binding energies of gases were off from measurements by -0.1 to +0.1 eV for Sn, -1.2 to -0.3 eV for Ti, -1.1 to -0.3 eV for Cr, +0.3 to +0.4 eV for Fe and +0.2 to +0.9 eV for Co (at most 0.3%), and no other element was tested. A distance between such a line and another element's has that error too, and shifts between like compounds should be surer. On the molecules by which we chose the PAW files, r²SCAN's shifts differed on average from those of all-electron PySCF, whose whole core relaxes, by 0.07 eV for W (1%; 4 molecules; 0.03 eV in the final-state part alone), 0.04 eV for N (1%; 8 molecules; 0.02 eV in the final-state part alone), 0.05 eV for C (1%; 10 molecules; 0.03 eV in the final-state part alone), 0.03 eV for O (2%; 8 molecules; 0.05 eV in the final-state part alone) and 0.18 eV for Si (7%; 6 molecules; 0.11 eV in the final-state part alone). In tests on a few insulators and semiconductors, a line moved by 0.03 eV on average and 0.16 at most with the holes twice as far apart, at the same coverage (21 holes, in PBEsol); by 0.03 eV on average and 0.10 at most with a thicker slab (9 holes, in PBEsol); by 0.01 eV on average and 0.08 at most with a finer k-mesh (15 holes, in PBEsol); by 0.03 eV on average and 0.13 at most with a cutoff of 600 eV and exact projectors (9 holes, in r²SCAN). Between our thin slabs of one compound, the distance of the substrate's own lines from each other varies by up to about 0.4 eV (0.7 in SrTiO₃). No shift of a surface species from a free molecule was checked against measurements, and such a one also has the error of the face's vacuum level. The lines are for this coverage, and include the field of the species in the other cells. In three PBEsol tests outside metals, a quarter of the coverage moved a line by 0.14 to 0.37 eV, or 14 to 27% of the species' change to the vacuum level. A line also depends on its structure: bonds 0.02 Å shorter moved one molecule's Hf 4f by 0.22 eV.", "substrate": {"about": "Its own lines are of a hole on one atom near the clean slab's middle, which is only 4 Å under its outermost atoms, moved by their initial-state shifts to the mean of that element's atoms there.", "binding_energy_eV": {"Si 2p3/2": {"r²SCAN": 108.64, "HSE06": 108.69, "PBEsol": 108.4}, "O 1s": {"r²SCAN": 537.97, "HSE06": 537.95, "PBEsol": 537.94}}, "electronic_permittivity_in_the_slab's_middle_in_r²SCAN": 2.2, "change_of_the_vacuum_level_from_the_clean_face's_in_r²SCAN_eV": -0.6}, "lines": [{"line": "W 4f7/2", "atom": "W1", "which_is": "W in C10H24N3W, bonded to 3 N, and to O of the surface", "atoms_like_it_with_itself": 1, "bond_lengths_ang": {"N": [1.75, 1.79, 1.94], "surface O": [1.91]}, "height_over_the_clean_face's_outermost_heavy_atom_ang": 1.5, "binding_energy_eV": {"r²SCAN": 39.04, "HSE06": 39.22, "PBEsol": 38.72}, "shifts": [{"from": "free W(NtBu)2(NMe2)2's W bonded to 4 N", "eV": {"r²SCAN": 0.9, "HSE06": 0.91, "PBEsol": 0.85}, "initial-state_part_in_r²SCAN_eV": 1.35, "final-state_part_in_r²SCAN_eV": -0.45}], "in_r²SCAN": {"bader_charge_without_and_with_the_hole_e": [2.5, 2.26], "species'_gain_of_bader_electrons_with_the_hole": 0.2, "correction_for_the_hole's_images_already_included_eV": 2.26}}, {"line": "N 1s", "atom": "N2", "which_is": "N in C10H24N3W, bonded to C and W", "atoms_like_it_with_itself": 2, "bond_lengths_ang": {"C": [1.44], "W": [1.75]}, "height_over_the_clean_face's_outermost_heavy_atom_ang": 2.2, "binding_energy_eV": {"r²SCAN": 402.66, "HSE06": 402.75, "PBEsol": 402.81}, "shifts": [{"from": "free W(NtBu)2(NMe2)2's N bonded to C and W", "eV": {"r²SCAN": 0.6, "HSE06": 0.62, "PBEsol": 0.54}, "initial-state_part_in_r²SCAN_eV": 1.06, "final-state_part_in_r²SCAN_eV": -0.46}], "in_r²SCAN": {"bader_charge_without_and_with_the_hole_e": [-1.23, -1.11], "species'_gain_of_bader_electrons_with_the_hole": 0.15, "correction_for_the_hole's_images_already_included_eV": 2.26}}, {"line": "C 1s", "atom": "C3", "which_is": "C in C10H24N3W, bonded to 3 H and N", "atoms_like_it_with_itself": 2, "bond_lengths_ang": {"H": [1.09, 1.1, 1.1], "N": [1.45]}, "height_over_the_clean_face's_outermost_heavy_atom_ang": 2.6, "binding_energy_eV": {"r²SCAN": 291.23, "HSE06": 291.25, "PBEsol": 291.18}, "shifts": [{"from": "free W(NtBu)2(NMe2)2's C bonded to 3 H and N", "eV": {"r²SCAN": 0.37, "HSE06": 0.36, "PBEsol": 0.34}, "initial-state_part_in_r²SCAN_eV": 0.85, "final-state_part_in_r²SCAN_eV": -0.48}], "in_r²SCAN": {"bader_charge_without_and_with_the_hole_e": [0.37, -0.78], "species'_gain_of_bader_electrons_with_the_hole": 0.09, "range_of_the_like_atoms'_initial-state_shifts_from_this_one_eV": [0.0, 0.1], "correction_for_the_hole's_images_already_included_eV": 2.29}}, {"line": "N 1s", "atom": "N4", "which_is": "N in C10H24N3W, bonded to 2 C and W", "atoms_like_it_with_itself": 1, "bond_lengths_ang": {"C": [1.45, 1.46], "W": [1.94]}, "height_over_the_clean_face's_outermost_heavy_atom_ang": 2.1, "binding_energy_eV": {"r²SCAN": 404.09, "HSE06": 404.15, "PBEsol": 404.24}, "shifts": [{"from": "free W(NtBu)2(NMe2)2's N bonded to 2 C and W", "eV": {"r²SCAN": 0.76, "HSE06": 0.77, "PBEsol": 0.74}, "initial-state_part_in_r²SCAN_eV": 1.31, "final-state_part_in_r²SCAN_eV": -0.55}], "in_r²SCAN": {"bader_charge_without_and_with_the_hole_e": [-1.24, -1.17], "species'_gain_of_bader_electrons_with_the_hole": 0.12, "correction_for_the_hole's_images_already_included_eV": 2.26}}, {"line": "C 1s", "atom": "C5", "which_is": "C in C10H24N3W, bonded to N and 3 C", "atoms_like_it_with_itself": 2, "bond_lengths_ang": {"N": [1.45], "C": [1.53, 1.53, 1.53]}, "height_over_the_clean_face's_outermost_heavy_atom_ang": 2.6, "binding_energy_eV": {"r²SCAN": 291.16, "HSE06": 291.25, "PBEsol": 291.24}, "shifts": [{"from": "free W(NtBu)2(NMe2)2's C bonded to N and 3 C", "eV": {"r²SCAN": 0.17, "HSE06": 0.17, "PBEsol": 0.14}, "initial-state_part_in_r²SCAN_eV": 0.66, "final-state_part_in_r²SCAN_eV": -0.49}], "in_r²SCAN": {"bader_charge_without_and_with_the_hole_e": [0.43, -0.69], "species'_gain_of_bader_electrons_with_the_hole": 0.1, "range_of_the_like_atoms'_initial-state_shifts_from_this_one_eV": [0.0, 0.13], "correction_for_the_hole's_images_already_included_eV": 2.3}}, {"line": "C 1s", "atom": "C6", "which_is": "C in C10H24N3W, bonded to 3 H and C", "atoms_like_it_with_itself": 6, "bond_lengths_ang": {"H": [1.09, 1.09, 1.09], "C": [1.53]}, "height_over_the_clean_face's_outermost_heavy_atom_ang": 1.9, "binding_energy_eV": {"r²SCAN": 289.85, "HSE06": 289.89, "PBEsol": 289.85}, "shifts": [{"from": "free W(NtBu)2(NMe2)2's C bonded to 3 H and C", "eV": {"r²SCAN": 0.0, "HSE06": 0.0, "PBEsol": -0.04}, "initial-state_part_in_r²SCAN_eV": 0.52, "final-state_part_in_r²SCAN_eV": -0.52}], "in_r²SCAN": {"bader_charge_without_and_with_the_hole_e": [0.01, -1.11], "species'_gain_of_bader_electrons_with_the_hole": 0.07, "range_of_the_like_atoms'_initial-state_shifts_from_this_one_eV": [-0.1, 0.2], "correction_for_the_hole's_images_already_included_eV": 2.26}}, {"line": "O 1s", "atom": "O7", "which_is": "surface O bonded to Si, and to W of the species", "atoms_like_it_with_itself": 1, "bond_lengths_ang": {"Si": [1.6], "species W": [1.91]}, "height_over_the_clean_face's_outermost_heavy_atom_ang": -0.4, "binding_energy_eV": {"r²SCAN": 536.93, "HSE06": 536.93, "PBEsol": 536.96}, "shifts": [{"from": "the substrate's own line", "eV": {"r²SCAN": -1.04, "HSE06": -1.02, "PBEsol": -0.98}, "initial-state_part_in_r²SCAN_eV": -0.16, "final-state_part_in_r²SCAN_eV": -0.88}], "in_r²SCAN": {"bader_charge_without_and_with_the_hole_e": [-1.44, -0.84], "correction_for_the_hole's_images_already_included_eV": 2.14}}], "agreement_of_the_functionals": {"shifts_whose_sign_they_agree_on": 6, "shifts_whose_sign_they_disagree_on": 0, "other_shifts_within_0.1_eV_of_zero_in_one_or_more": 1, "their_mean_span": "0.04 eV, or 8% of the shifts' mean size"}, "clean_face's_top_atoms'_binding_energies_in_r²SCAN_eV": ["O bonded to H and Si, 0.3 Å deep: 538.52", "O bonded to 2 Si, 1.3 Å deep: 538.13", "O bonded to 2 Si, 1.9 Å deep: 538.04", "O bonded to 2 Si, 2.9 Å deep: 537.98"], "structure": {"about": "In Å, with z along the outward normal. The atoms with lines are numbered, and the rest of the species and the slab's nearest atoms follow.", "cell_ang": [[12.857, 0.0, 0.0], [-2.052, 12.692, 0.0], [0.0, 0.0, 23.0]], "atoms": ["W1 0.00 0.00 0.00", "N2 0.72 -1.40 0.75", "C3 -2.45 1.40 1.18", "N4 -1.81 0.20 0.65", "C5 1.83 2.29 1.11", "C6 0.92 -3.79 0.48", "O7 -0.07 -0.25 -1.89", "C 2.70 3.08 0.13", "C 1.08 3.25 2.04", "C 2.71 1.33 1.92", "N 0.83 1.54 0.38", "H 2.09 3.77 -0.46", "H 3.23 2.41 -0.54", "H 3.44 3.67 0.68", "H 0.46 2.69 2.75", "H 1.80 3.86 2.61", "H 0.44 3.92 1.47", "H 3.23 0.65 1.25", "H 2.10 0.75 2.62", "H 3.45 1.90 2.50", "C 0.49 -2.76 2.74", "C 1.22 -2.59 1.40", "C 2.73 -2.47 1.62", "H 0.68 -1.89 3.38", "H -0.58 -2.84 2.58", "H 0.85 -3.66 3.25", "H 3.24 -2.33 0.67", "H 2.95 -1.61 2.27", "H 3.11 -3.37 2.10", "H -0.15 -3.88 0.30", "H 1.28 -4.71 0.94", "H 1.43 -3.66 -0.48", "C -2.66 -0.98 0.79", "H -3.59 -0.83 0.24", "H -2.16 -1.86 0.39", "H -2.90 -1.16 1.85", "H -3.39 1.58 0.66", "H -1.80 2.26 1.04", "H -2.67 1.28 2.25", "Si -0.19 -0.99 -3.31", "H 0.06 2.63 -0.81", "H 3.19 -0.94 -1.32", "O 0.39 0.04 -4.42", "H -2.63 2.87 -1.49", "O 3.59 -0.06 -1.37", "O 0.66 -2.37 -3.31", "O 3.75 -3.47 -1.77", "O -1.71 -1.44 -3.64", "O 1.21 4.80 -2.76", "O -3.56 2.85 -1.77", "H 4.65 -3.38 -1.44", "O -0.51 3.23 -1.37", "O 4.93 1.66 -2.78", "Si 3.69 0.62 -2.84", "O 2.34 1.43 -3.21", "O -4.20 -1.57 -2.77", "O 2.03 -4.53 -3.49", "O -0.49 -4.73 -2.78", "Si -0.08 3.81 -2.81", "Si 1.17 1.46 -4.32", "Si 0.55 -3.93 -3.72", "O -3.03 0.77 -3.35", "Si 3.57 -4.16 -3.24"]}, "run_times": ["the ground state of a slab in VASP, in PBEsol and then r²SCAN and then HSE06, with its answer to a field (149 atoms): 2,313 s on 16 vCPUs (AMD EPYC).", "a core hole of a slab in VASP, in PBEsol and then r²SCAN and then HSE06, 7 runs (149 atoms): 880 to 1,296 s each on 16 vCPUs (AMD EPYC, Intel Xeon)."]}